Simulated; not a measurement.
{"formula": "Co5Si", "space_group": "C2/m", "property": "electric field gradients and quadrupole couplings", "method": {"name": "r²SCAN", "program": "dft", "known_error": "In our tests on 74 crystals, none a known magnet or with a U, 83 quadrupole couplings lay typically 10% from the measured ones, but small ones can be far off, and in four salts with nearly degenerate d orbitals Fe's Mössbauer splittings were mostly 1.6 to 3 times too large."}, "notes": ["The gradients are for atoms at rest. Vzz is the tensor's principal value of largest size. A coupling is the size of eQVzz/h, for the isotope's tabulated quadrupole moment Q (Stone, IAEA, INDC(NDS)-0833, 2021). A site's number counts its element's sites in the structure's order.", "The gradients are those of the magnetic state, whose order, uneven filling of the orbitals or slight distortion can give a site a gradient or an asymmetry that the structure's symmetry forbids. Where it makes a site's atoms differ, the largest is given. An NQR line leaves out the hyperfine field of that order, which would split it.", "The remaining notes are on the crystal's structure and ground state.", "r²SCAN puts the magnetic metals Cr, Fe and Co too low in energy beside many of their compounds, so one that has been made can seem unstable, most of all where that element is among its competing phases.", "r²SCAN can give a metal moments that are too large, or that the real one lacks, and can choose the wrong order."], "caution": "Some of these results are doubtful; see the notes after them.", "values": {"sites": {"Co1": {"Vzz_1e21_V_per_m2": 2.27, "asymmetry": 0.45, "Vzz_axis": "at 58° to its shortest bond (to Co)", "isotope": "59Co", "quadrupole_coupling_size_MHz": 23.1, "highest_NQR_line_MHz": 4.85}, "Co2": {"Vzz_1e21_V_per_m2": -1.34, "asymmetry": 0.34, "Vzz_axis": "at 37° to its shortest bond (to Si)", "isotope": "59Co", "quadrupole_coupling_size_MHz": 13.6, "highest_NQR_line_MHz": 2.89}, "Co3": {"Vzz_1e21_V_per_m2": -0.97, "asymmetry": 0.04, "Vzz_axis": "at 42° to its shortest bond (to Si)", "isotope": "59Co", "quadrupole_coupling_size_MHz": 9.86, "highest_NQR_line_MHz": 2.11}, "Si": {"Vzz_1e21_V_per_m2": 1.37, "asymmetry": 0.2}}}, "structure": {"cell": {"a": 8.799, "b": 2.8, "c": 5.546, "beta": 108.41}, "sites": [["Co", "2a", 0, 0, 0], ["Co", "4i", 0.3378, 0, 0.1746], ["Co", "4i", 0.3382, 0, 0.6644], ["Si", "2c", 0, 0, 0.5]], "relaxed_in": "r²SCAN", "starting_structure": "a calculated one from the Alexandria database"}, "ground_state": {"method": "r²SCAN", "program": "dft", "energy_above_hull_meV_per_atom": 39, "magnetic_order": "ferromagnetic"}, "notes_on_the_results": {"notes": ["By Löwdin's projections, Co1's d orbitals hold 7.66 electrons, and dxy + dx²−y² − (dxz + dyz)/2 − dz² is +0.04, with z along the axis of Vzz; Co2's d orbitals hold 7.83 electrons, and dxy + dx²−y² − (dxz + dyz)/2 − dz² is −0.07, with z along the axis of Vzz; Co3's d orbitals hold 7.83 electrons, and dxy + dx²−y² − (dxz + dyz)/2 − dz² is −0.04, with z along the axis of Vzz. These counts move charge from anions to cations, so they compare only between sites with like neighbours, and to about 0.03 electron. A positive imbalance makes Vzz more positive, but uneven p orbitals, which aren't counted, often outweigh it.", "At Si, a coarser mesh of k-points may change the gradient by up to a quarter, or by 0.04 × 10²¹ V/m² where it is small.", "The remaining notes are on the crystal's structure and ground state.", "The crystal's relaxation began in space group Cm with 6 atoms in the primitive cell, and ended within 0.03 Å of the higher symmetry of space group C2/m."]}, "run_times": {"this_property": ["r²SCAN single point with electric field gradients, 2 runs (6 atoms, spin-polarised): 66 s (3,159 k-points) and 2.1 min (6,468 k-points) on 16 vCPUs (AMD EPYC).", "r²SCAN single point (6 atoms, 1,470 k-points, spin-polarised): 43 s on 16 vCPUs (AMD EPYC).", "Together these used 63 vCPU-minutes."]}}